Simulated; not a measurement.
{"formula": "ZrPt9Sn2", "space_group": "P4/mmm", "property": "orbital make-up of the electronic states", "method": {"name": "r²SCAN, with Löwdin's projections of the states", "program": "our DFT code", "known_error": "In our tests on 61 crystals, our DFT code and VASP agreed within 0.05 eV on a centre and 1 point on a share nine times in ten, but another choice of orbitals often changes a share by 10 to 60% of itself, and typically moves a centre by 0.1 eV, or by 0.3 for an early metal's d and 0.7 for a metal's p."}, "notes": ["Our DFT code projects the states on free atoms' orbitals, made orthogonal by Löwdin's method, and our own script averages over energy, so counts and shares are approximate.", "A shell's centre is the mean energy of the middle 80% of its filled states, over all its element's atoms, and its marks are the means around their 10% and 90% points. Its count includes its share of the bonds, so a formally empty shell has one too.", "Energies are from the Fermi level, and states are counted down to −12 eV, or −17 for Zr 4d, Sn 5s and Sn 5p. A shell may have gaps between its marks, so its centre is a mean and needn't be a level. Weight in a distant band can pull a mark far out, and the centre too.", "Densities of states are of both spins, and are converged to about 5%, except beside narrow peaks and in dips. Those at the Fermi level are averaged over about 0.1 eV, so beside a steep edge they take in its tail.", "The rest of the states lies in shells that aren't named, such as most elements' outer s, or in no orbital, as between the atoms. Most metals' empty p shells aren't projected on, so their neighbours' counts and shares take in part of that weight.", "These states are calculated without spin–orbit coupling, which would split Pt 5d and Sn 5p."], "structure": {"cell": {"a": 4.022, "c": 12.093}, "sites": [["Zr", "1a", 0, 0, 0], ["Pt", "1c", 0.5, 0.5, 0], ["Pt", "2e", 0, 0.5, 0.5], ["Pt", "2h", 0.5, 0.5, 0.333], ["Pt", "4i", 0, 0.5, 0.1638], ["Sn", "2g", 0, 0, 0.3335]], "relaxed_in": "r²SCAN", "starting_structure": "a calculated one from the Alexandria database"}, "values": {"filled_shells": {"Zr 4d": {"electrons_per_atom": 2.9, "centre_eV": -3.94, "lower_mark_eV": -6.4, "upper_mark_eV": -1.5}, "Pt 5d": {"electrons_per_atom": 9.0, "centre_eV": -3.57, "lower_mark_eV": -5.9, "upper_mark_eV": -1.3}, "Sn 5s": {"electrons_per_atom": 1.4, "centre_eV": -8.34, "lower_mark_eV": -10.8, "upper_mark_eV": -1.6}, "Sn 5p": {"electrons_per_atom": 2.5, "centre_eV": -5.43, "lower_mark_eV": -7.8, "upper_mark_eV": -2.0}}, "states_at_the_fermi_level_per_eV_per_atom": 0.27, "mean_states_per_eV_per_atom_in_ranges_from_the_fermi_level": {"−1.5 to 0 eV": 0.6, "−0.3 to 0 eV": 0.37, "0 to 0.3 eV": 0.14, "0 to 1.5 eV": 0.43}, "shares_at_the_fermi_level_percent": {"Pt 5d": 92, "Sn 5p": 6, "Zr 4d": 1, "the rest": 2}, "states_at_the_fermi_level_per_eV_per_atom_of_its_element": {"Zr 4d": 0.028, "Pt 5d": 0.33, "Sn 5s": 0.002, "Sn 5p": 0.088}}, "ground_state": {"method": "r²SCAN", "program": "our DFT code", "energy_above_hull_meV_per_atom": 0, "magnetic_order": "none"}, "notes_on_the_results": {"notes": ["Within 1.5 eV of the Fermi level the density of states, per eV and atom and averaged over about 0.1 eV, is highest (1.22) at the lower end of that range. Within 1.5 eV of the Fermi level it is lowest (0.098) at +0.25 eV."]}, "run_times": {"this_property": ["Our DFT code, r²SCAN single point with density of states (12 atoms, 243 k-points, 1,536-point k-mesh for the density of states): 24 s on 16 vCPUs (AMD EPYC)."]}}